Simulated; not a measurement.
{"formula": "EuZnSn", "space_group": "Pnma", "property": "orbital make-up of the electronic states", "method": {"name": "r²SCAN, with Löwdin's projections of the states", "program": "our DFT code", "known_error": "In our tests on 61 crystals, our DFT code and VASP agreed within 0.05 eV on a centre and 1 point on a share nine times in ten, but another choice of orbitals often changes a share by 10 to 60% of itself, and typically moves a centre by 0.1 eV, or by 0.3 for an early metal's d and 0.7 for a metal's p."}, "notes": ["Our DFT code projects the states on free atoms' orbitals, made orthogonal by Löwdin's method, and our own script averages over energy, so counts and shares are approximate.", "A shell's centre is the mean energy of the middle 80% of its filled states, over all its element's atoms, and its marks are the means around their 10% and 90% points. Its count includes its share of the bonds, so a formally empty shell has one too.", "In our tests against measurement (in arXiv:1505.05245 and arXiv:2007.11150), r²SCAN put the d states of Zn and Cd 1.6 to 3.2 eV too high.", "Energies are from the Fermi level, and states are counted down to −12 eV, or −17 for Eu 5d, Zn 3d, Sn 5s and Sn 5p. A shell may have gaps between its marks, so its centre is a mean and needn't be a level. Weight in a distant band can pull a mark far out, and the centre too.", "Densities of states are of both spins, and are converged to about 5%, except beside narrow peaks and in dips. Those at the Fermi level are averaged over about 0.1 eV, so beside a steep edge they take in its tail.", "The rest of the states lies in shells that aren't named, such as most elements' outer s, or in no orbital, as between the atoms. Most metals' empty p shells aren't projected on, so their neighbours' counts and shares take in part of that weight.", "The d shell of Eu is wide enough to take in part of the neighbours' states, so its weight in the filled states and at the Fermi level can be too high.", "These states are calculated without spin–orbit coupling, which would split Eu 4f and Sn 5p.", "The remaining notes are on the crystal's structure and ground state.", "A real form can lie above another if it is made at high pressure or temperature. DFT can also misrank two forms, as r²SCAN puts rutile above anatase, and hcp Co above bcc.", "r²SCAN puts Eu's filled 4f levels too high, which narrows the gap of a compound of divalent Eu or closes it, and its volume can be 5% too small.", "r²SCAN can choose the wrong magnetic order in a metal."], "caution": "The crystal's structure or ground state is in some doubt; see the notes after the results.", "structure": {"cell": {"a": 7.793, "b": 4.737, "c": 8.072}, "sites": [["Eu", "4c", 0.0031, 0.25, 0.2136], ["Zn", "4c", 0.3203, 0.25, 0.9168], ["Sn", "4c", 0.2113, 0.25, 0.5904]], "relaxed_in": "r²SCAN", "starting_structure": "a calculated one from the Materials Project"}, "values": {"filled_shells": {"Eu 5d": {"electrons_per_atom": 1.8, "centre_eV": -3.04, "lower_mark_eV": -7.9, "upper_mark_eV": -0.5}, "Eu 4f": {"electrons_per_atom": 6.9, "centre_eV": -0.4, "lower_mark_eV": -0.5, "upper_mark_eV": -0.3}, "Zn 3d": {"electrons_per_atom": 10.0, "centre_eV": -7.75, "lower_mark_eV": -8.0, "upper_mark_eV": -7.5}, "Sn 5s": {"electrons_per_atom": 1.4, "centre_eV": -7.73, "lower_mark_eV": -9.0, "upper_mark_eV": -4.0}, "Sn 5p": {"electrons_per_atom": 3.4, "centre_eV": -2.43, "lower_mark_eV": -5.3, "upper_mark_eV": -0.9}}, "states_at_the_fermi_level_per_eV_per_atom": 0.3, "mean_states_per_eV_per_atom_in_ranges_from_the_fermi_level": {"−1.5 to 0 eV": 1.87, "−0.3 to 0 eV": 0.87, "0 to 0.3 eV": 0.34, "0 to 1.5 eV": 0.46}, "shares_at_the_fermi_level_percent": {"Eu 5d": 37, "Eu 4f": 31, "Sn 5p": 20, "Sn 5s": 1, "Zn 3d": 1, "the rest": 9}, "states_at_the_fermi_level_per_eV_per_atom_of_its_element": {"Eu 5d": 0.33, "Eu 4f": 0.28, "Zn 3d": 0.005, "Sn 5s": 0.009, "Sn 5p": 0.18}}, "ground_state": {"method": "r²SCAN", "program": "our DFT code", "energy_above_hull_meV_per_atom": 8, "magnetic_order": "ferromagnetic"}, "notes_on_the_results": {"notes": ["Within 1.5 eV of the Fermi level the density of states, per eV and atom and averaged over about 0.1 eV, is highest (9.46) at −0.40 eV. It stays above half of that from −0.53 to −0.28 eV. Within 1.5 eV of the Fermi level it is lowest (0.30) at +0.05 eV.", "The remaining notes are on the crystal's structure and ground state.", "The crystal lies 8 meV per atom above another structure of this formula, one built by analogy with a form of CaZnSn, in space group P6_3mc.", "Spin–orbit coupling takes the ground state's density of states at the Fermi level from 0.30 to 0.48 per eV per atom."]}, "run_times": {"this_property": ["Our DFT code, r²SCAN single point with density of states (12 atoms, 200 k-points, 1,008-point k-mesh for the density of states, spin-polarised): 1.7 min on 16 vCPUs (AMD EPYC)."]}}